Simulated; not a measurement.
{"formula": "Mg3In", "space_group": "Pm-3m", "property": "electron–phonon coupling and superconductivity", "method": {"name": "Harmonic phonons and their coupling to the electrons by linear response in r²SCAN, without spin–orbit coupling, and then the isotropic Eliashberg equations, with an assumed μ* of 0.13, the conventional value (arXiv:cond-mat/9604124), which we take at the phonons' root mean square energy", "program": "dft", "known_error": "In our tests on 39 superconductors it gave 0.3 to 5.5 times the measured transition temperature, and typically 1.3 times, on 20 its λ was typically 1.5 times the value inferred from experiment, and a few metals that hardly superconduct, or don't, got transitions of up to 12 K."}, "notes": ["The mesh of phonons stands for a supercell 13 Å wide. The electrons' smearing of 0.4 eV, with which the phonons were calculated, can hide a weak charge-density wave. For the sums over the Fermi surface, the phonons and their coupling were interpolated onto a much denser mesh.", "A transition temperature of zero means that none was found down to 0.1 K.", "Our own script gets the gap at 0 K, which is Δ and not 2Δ, from the isotropic transition by Mitrović's fit, the coherence length from that gap, and the penetration depth from λ and the plasma energy, as means over directions for a crystal without defects."], "caution": "Some of these results are doubtful; see the notes after them.", "values": {"electron_phonon_coupling_lambda": 0.37, "lambda_by_the_element_that_moves": {"Mg": 0.2, "In": 0.17}, "three_lowest_branches_share_of_lambda_percent": 52, "most_strongly_coupled_share_of_the_zone_that_gives_half_of_lambda_percent": 44, "superconducting_temperature_K": 0.13, "superconducting_temperature_at_other_mu_star_K": {"0.10": 0.36, "0.16": 0}, "superconducting_temperature_anisotropic_K": 0.14, "superconducting_temperature_by_mcmillans_formula_K": 0.16, "superconducting_temperature_by_allen_and_dynes_formula_K": 0.16, "superconducting_gap_meV": 0.019, "london_penetration_depth_nm": 30, "coherence_length_nm": 9300, "sommerfeld_coefficient_with_phonon_enhancement_mJ_per_K2_per_mol_of_formula_units": 4.9, "states_of_both_spins_at_fermi_level_per_eV_per_atom": 0.38, "plasma_energy_eV": 7.8, "root_mean_square_fermi_speed_1e6_m_per_s": 1.17, "coupling_weighted_logarithmic_mean_phonon_energy_meV": 13, "coupling_weighted_root_mean_square_phonon_energy_meV": 18, "lambda_times_mean_square_phonon_energy_meV2": 120, "phonon_energy_below_which_half_of_lambda_lies_meV": 11, "highest_phonon_energy_meV": 33}, "measured": ["Measured: superconducting temperature 2.2 K (AuCu3 type)."], "structure": {"cell": {"a": 4.464}, "sites": [["Mg", "3c", 0, 0.5, 0.5], ["In", "1a", 0, 0, 0]], "relaxed_in": "r²SCAN", "starting_structure": "a calculated one from the Materials Project"}, "ground_state": {"method": "r²SCAN", "program": "dft", "energy_above_hull_meV_per_atom": 0, "magnetic_order": "none"}, "notes_on_the_results": {"notes": ["The anisotropic transition temperature is from equations that let the gap vary over the Fermi surface, and follow the density of states away from the Fermi level. At a quarter of that temperature, the middle 90% of the states at the Fermi level have gaps of 0.015 to 0.023 meV, a spread of 42% of their mean. With a transition under 1 K, that spread is unsure, and isn't among the values.", "With an eighth of the points on the mesh for the Fermi surface, λ comes out within 1%, and the transition within 0.1 K. The full mesh's density of states is within 3% of the converged one. The phonons' own mesh wasn't refined. The phonons were calculated directly at none of the wavevectors that would double the primitive cell, so an instability there could be missed."]}, "run_times": {"this_property": ["r²SCAN single point (4 atoms, 5×5×5 k-mesh): 4 s on 4 vCPUs (Intel Xeon).", "r²SCAN relaxation, 2 runs (4 atoms, 4 steps): 8 s (500 k-points) and 15 s (2,916 k-points) on 4 vCPUs (Intel Xeon).", "r²SCAN DFPT electron–phonon coupling with its ground state, Boltzmann resistivity and Eliashberg equations (4 atoms, 9×9×9 k-mesh, 3×3×3 q-mesh, 22×22×22 fine k- and q-mesh): 3.4 min on 16 vCPUs (Intel Xeon).", "Together these used 57 vCPU-minutes."]}}